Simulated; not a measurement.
{"defect": "Ti in place of Hf", "place": "7.7 Å from the electrode's outer plane at interface 1, in the orthorhombic Hf₀.₅Zr₀.₅O₂", "stack": "orthorhombic Hf₀.₅Zr₀.₅O₂ between TiN(111) electrodes with 5.6 more O per nm²", "series": ["Ti in place of the oxide's cation, in a stack of orthorhombic Hf₀.₅Zr₀.₅O₂ between TiN(111) electrodes with 5.6 more O per nm², by its depth", "Impurities in place of the oxide's cation in the middle of the oxide, in a stack of orthorhombic Hf₀.₅Zr₀.₅O₂ between TiN(111) electrodes with 5.6 more O per nm², by the element", "Ti in place of the oxide's cation in the middle of the oxide, for orthorhombic Hf₀.₅Zr₀.₅O₂ between electrodes, by the electrode"], "model": "The clean cell has 374 atoms and an area of 160 Å², with sides of 15.2 and 10.5 Å. It repeats the electrode and the oxide with no vacuum, so it's a shorted capacitor with two interfaces, whose outer planes of metal are 18.1 Å apart. The electrode is 7 atomic planes of rock-salt TiN(111), ending in Ti. It's strained by +1.6% and +1.3% in the plane, to fit the oxide, which has r²SCAN's lattice. The oxide has 9 O atoms beyond its formula for each interface. Its interior is polarised across the layers, from interface 2 towards interface 1, and its planes of Hf and Zr alternate. From interface 1 to 2, its planes of 12 cations have 20, 24, 25, 24, 24, 24 and 21 O atoms before, between and after them. The oxide's first layer at interface 1 is polarised the other way, which makes a head-to-head wall about 5 Å in, with an extra O atom. The learned potential PET-MAD annealed its faces from 2200 K, with springs that kept the electrode whole and the layers from mixing. r²SCAN took the lowest of 3 such stacks, tried 14 local disturbances on it (none of the last round lowered it by over 0.06 eV), and relaxed its atoms and period. It is one model, and a real interface has many structures. The Zr atoms at the head-to-head wall can trap electrons, which then count in the charge state of a defect beside them.", "method": "Plane-wave PAW DFT, with waves that fade out about a cutoff of 510 eV and end at 561, a shifted 2×2×1 k-mesh and 0.2 eV of Gaussian smearing, extrapolated to none. The meta-GGA r²SCAN and the screened hybrid HSE06 each relaxed all the atoms, and the meta-GGA LAK is a single point on r²SCAN's structures. Each functional's last run had a search for lower electronic states, and a free spin unless a note says otherwise. A hybrid gives the oxide the widest gap of these, and is the least suited to the metal. The learned potential PET-MAD relaxed 13 starts at this site. r²SCAN relaxed 3 of the resulting forms, and then the lowest with its ions moved as for a higher and a lower charge. HSE06 began from r²SCAN's lowest, from any near rival of another charge, and with those moves if a level lay near the Fermi level. Before r²SCAN's lowest form was chosen, another learned potential relaxed 64 distortions of the best so far, which gave no new form to try. The lattice is the clean stack's. Every formation energy includes r²SCAN's step to a 4×4×1 mesh, which is −0.00 eV. The oxide's band edges are its bulk's in the same functional, lined up by the potential at its inner atoms. The cell is neutral, so any charge on the defect comes from the electrodes, whose Fermi level sets it. Every value is for this cell's 6.3 × 10¹³ defects per cm², with no correction to a lone defect. Inside the oxide that density favours smaller charges, lowers a positive defect's levels and raises a negative one's. No value has vibrations or temperature.", "known_errors": "Against 10 measured barriers for electrons, in stacks with stoichiometric interfaces, HSE06 was 1.34 eV off on average (42% of their size), mostly too low. That failed our check, as it did no better between like cases than predicting no change. Against 8 measured barriers for electrons, in stacks with oxidised interfaces, HSE06 was 0.80 eV off on average (25% of their size), mostly too low. That failed our check, as it did no better between like cases than predicting no change. A defect's shift of the barrier had the measured sign in 9 of 9 cases in HSE06, as a median over sites, though 7 of those medians were under 0.1 eV. No formation energy or size of a shift was checked. Where this model's barriers differ from a real gate's, a defect inside the oxide can take another charge there, and its energy differs by about its charge times that. In r²SCAN, doubling the cell's area (at one k-point) lowered the formation energies of charged defects inside the oxide by 0.07 to 0.21 eV in HfO₂ (four cases, averaging 3.5% of their mean size) and by 0.4 to 0.5 eV in SiO₂ (three, 23%). It moved two in amorphous Al₂O₃ by −0.1 and +0.7 eV, the second of which had rebuilt the small cell's glass, and two at an interface by up to 0.06 eV. A harder search, from other random starts, agreed within 0.02 eV in 22 of 23 sampled cases, and lowered one O vacancy in a glass by 1.4 eV (23%). Both used only PET-MAD. Further starts from another learned potential lowered 5 of 50 cases by over 0.1 eV, by a median of 0.4 eV (19%) and up to 4.8, and the method says whether this case had those. No search annealed, so a lower form can still be missed, above all in a glass.", "notes": ["In LAK and r²SCAN the oxide's inner atoms hold a little charge at the Fermi level, in the tails of the electrode's states or in states of their own.", "The clean oxide has filled states of its own in its gap, 1.1 eV under the Fermi level in r²SCAN.", "With a free spin HSE06 makes a false magnet of this electrode (0.19 μB on its average atom), which its values here include.", "In HSE06 the spins of far atoms differ from the clean stack's, which adds noise to that energy.", "In LAK and r²SCAN a level near it lies at the Fermi level and is partly filled, so its charge there isn't a whole one, and depends on the smearing and on this density of defects."], "conventions": "A formation energy exchanges atoms with hcp Ti and hcp Hf. A solid element has its r²SCAN structure and no spin, and a hybrid's energy for a metal is a doubtful zero. Edges and peaks count from the Fermi level, and the near atoms' places from the defect, with z rising through the oxide from interface 1 to 2. The barrier runs from the Fermi level to the oxide's conduction edge, and HSE06's is for its own relaxed stack. The bands' shift fades towards a far electrode because the two are shorted. A peak is one in the density of Kohn–Sham states on the oxide's atoms near the defect, between −5 and +2.8 eV, and isn't a charge transition level. An orbital of both spins that lay wholly on those atoms would count as two states. The defect's charge state counts from the clean site, and is inferred from the count of electrons, the spin and the electrode's gain of Bader electrons, where those agree. Other charge states are given if they were found within 0.7 eV in r²SCAN, or 0.35 in HSE06. The electrode's gain is a tenth to four fifths of the charge, since the oxide's polarisation offsets part of it, and its outer layer can take part.", "the_site_in_the_clean_stack_in_r²SCAN": [{"atom": "Hf234", "bonds_angstrom": ["O 2.06", "O 2.09", "O 2.10", "O 2.10", "O 2.11", "O 2.22", "O 2.25"], "bader_charge": 2.73}], "formation_energy_eV": {"HSE06": 0.4, "LAK": 0.69, "r²SCAN": 0.92}, "inferred_charge_state": {"HSE06": "−1", "LAK": "not clear", "r²SCAN": "not clear"}, "electron_barrier_of_the_clean_interface_eV": {"HSE06": 0.48, "LAK": 0.12, "r²SCAN": 0.15}, "agreement_of_the_functionals": {"formation_energy": "the same sign in all, with a spread of 0.52 eV, or 78% of its mean size"}, "relaxed_structure": {"HSE06": {"bonds_angstrom": {"Ti375": {"O257": 2.03, "O222": 2.07, "O223": 2.07, "O207": 2.09, "O248": 2.1, "O244": 2.2, "O212": 2.42}}, "largest_move_of_a_host_atom_angstrom": {"within 5 Å": 0.12, "beyond": 0.11}, "near_atoms_angstrom": {"Ti375": [0.0, 0.0, 0.0], "O257": [1.0, -0.45, 1.71], "O222": [1.12, -1.6, -0.69], "O223": [1.46, 1.04, -1.05], "O207": [-1.21, -1.08, -1.32], "O248": [-0.97, 1.45, 1.17], "O244": [-1.36, -1.18, 1.26], "O212": [-1.12, 1.59, -1.44], "O260": [1.71, 2.16, 1.61], "Zr270": [0.05, -2.21, 2.46], "Zr198": [0.34, -2.48, -2.31], "Hf231": [-2.28, -2.54, -0.04], "Zr267": [-2.34, 0.41, 2.46], "Zr195": [-2.62, 0.14, -2.3], "Hf232": [-2.25, 2.67, -0.06], "Zr271": [2.67, 0.4, 2.4], "Zr200": [0.34, 2.78, -2.31]}}, "r²SCAN": {"bonds_angstrom": {"Ti375": {"O257": 2.03, "O223": 2.07, "O222": 2.07, "O207": 2.09, "O248": 2.1, "O244": 2.2, "O212": 2.4}}, "largest_move_of_a_host_atom_angstrom": {"within 5 Å": 0.12, "beyond": 0.07}}}, "other_minima_without_the_electronic_search": {"HSE06": [{"eV_higher": 0.14, "bonded_to": "seven O", "spin_in_the_oxide_muB": 1.0}]}, "electrons": {"HSE06": {"oxide_edges_nearest_the_defect_in_the_clean_stack_eV": {"valence": -4.86, "conduction": 0.71}, "those_edges_as_the_layer_of_defects_shifts_them_eV": {"valence": -4.74, "conduction": 0.83}, "peaks_that_it_adds_in_that_gap": [{"eV": -1.96, "state": "filled", "states_on_the_near_atoms": 1.0, "mostly_on": ["Ti375"]}], "bader_electrons_gained_by_the_electrode": -0.39, "bader_charges": {"Ti375": 2.11, "O257": -1.34, "O222": -1.34, "O223": -1.37, "O207": -1.38, "O248": -1.38, "O244": -1.37}, "their_changes_from_the_clean_stack": {"O257": 0.02, "O222": 0.02, "O223": 0.02, "O207": 0.01, "O248": 0.01, "O244": 0.02}, "spin_on_the_near_atoms_muB": 0.98, "shift_of_the_oxide's_bands_eV_by_distance_from_that_interface": {"4 Å": 0.11, "6 Å": 0.12, "9 Å": 0.11, "12 Å": 0.09, "15 Å": 0.04}}, "LAK": {"oxide_edges_nearest_the_defect_in_the_clean_stack_eV": {"valence": -4.21, "conduction": 0.37}, "those_edges_as_the_layer_of_defects_shifts_them_eV": {"valence": -4.09, "conduction": 0.48}, "peaks_that_it_adds_in_that_gap": [{"eV": -0.7, "state": "filled", "states_on_the_near_atoms": 0.9, "mostly_on": ["Ti375"]}, {"eV": 0.24, "state": "at the Fermi level", "states_on_the_near_atoms": 0.5, "mostly_on": ["Ti375"]}], "bader_electrons_gained_by_the_electrode": -0.38, "bader_charges": {"Ti375": 2.07, "O257": -1.33, "O223": -1.37, "O222": -1.33, "O207": -1.37, "O248": -1.37, "O244": -1.37}, "their_changes_from_the_clean_stack": {"O257": 0.03, "O223": 0.02, "O222": 0.03, "O207": 0.01, "O248": 0.02, "O244": 0.02}, "spin_on_the_near_atoms_muB": 1.01, "shift_of_the_oxide's_bands_eV_by_distance_from_that_interface": {"4 Å": 0.09, "6 Å": 0.11, "9 Å": 0.11, "12 Å": 0.1, "15 Å": 0.06}}, "r²SCAN": {"oxide_edges_nearest_the_defect_in_the_clean_stack_eV": {"valence": -4.06, "conduction": 0.39}, "those_edges_as_the_layer_of_defects_shifts_them_eV": {"valence": -3.95, "conduction": 0.5}, "peaks_that_it_adds_in_that_gap": [{"eV": -0.58, "state": "filled", "states_on_the_near_atoms": 0.9, "mostly_on": ["Ti375"]}, {"eV": 0.24, "state": "at the Fermi level", "states_on_the_near_atoms": 0.6, "mostly_on": ["Ti375"]}], "bader_electrons_gained_by_the_electrode": -0.38, "bader_charges": {"Ti375": 2.05, "O257": -1.31, "O223": -1.35, "O222": -1.31, "O207": -1.35, "O248": -1.35, "O244": -1.35}, "their_changes_from_the_clean_stack": {"O257": 0.03, "O223": 0.02, "O222": 0.03, "O207": 0.01, "O248": 0.02, "O244": 0.02}, "spin_on_the_near_atoms_muB": 1.0, "shift_of_the_oxide's_bands_eV_by_distance_from_that_interface": {"4 Å": 0.09, "6 Å": 0.11, "9 Å": 0.11, "12 Å": 0.09, "15 Å": 0.06}}}, "run_times": ["search of the defect's forms with the learned potential PET-MAD (374 atoms): 287 s on 16 vCPUs (Intel Xeon).", "relaxation with r²SCAN, 4 runs (374 atoms): 123 to 5,327 s each on 32 vCPUs (AMD EPYC, AMD EPYC 9755, Intel Xeon).", "single point with r²SCAN, 2 runs (374 atoms): 703 to 991 s each on 32 vCPUs (AMD EPYC).", "relaxation with r²SCAN, 2 runs (374 atoms): 71 to 72 s each on one H100.", "relaxations with a learned potential, and not DFT (374 atoms): 10 s on one shared H100.", "single point with r²SCAN (374 atoms): 74 s on one H100.", "single point with r²SCAN (374 atoms): 2,428 s on 60 vCPUs (Intel Xeon).", "single point with HSE06, 2 runs (374 atoms): 544 to 2,319 s each on one H200.", "relaxation with HSE06 (374 atoms): 435 s on one H200.", "relaxation with HSE06, 3 runs (374 atoms): 351 to 611 s each on one H100.", "single point with HSE06 (374 atoms): 726 s on one H100.", "single point with LAK, 2 runs (374 atoms): 1,137 to 1,854 s each on 32 vCPUs (AMD EPYC, Intel Xeon)."]}